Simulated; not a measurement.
{"formula": "CoSb2O6", "space_group": "P321", "property": "Bader charges", "method": {"name": "r²SCAN+U (U = 2.3 eV on Co), with Bader's analysis of the density", "program": "our DFT code", "known_error": "In our tests on over 100 crystals, our DFT code's and VASP's mean charges of an element differed by 0.01 e in the median, and by about 0.3 e at most, in perchlorates, where our DFT code's match a calculation with all the electrons."}, "notes": ["A Bader charge is not an oxidation state: in a salt it's usually smaller, and in an alloy it also counts how the atoms share the space.", "Our own script averages the atoms' charges, and gives any maximum of the density on a bond between two like atoms of a non-metal or metalloid to those atoms.", "The values leave out spin–orbit coupling.", "The remaining notes are on the crystal's structure and ground state.", "In our tests on oxides, the gap in r²SCAN with a U missed measured ones by 0.5 eV on average, and was about as often too wide as too narrow.", "r²SCAN+U can choose the wrong magnetic order, or give one to a crystal that really has none."], "caution": "The crystal's structure or ground state is in some doubt; see the notes after the results.", "structure": {"cell": {"a": 8.758, "c": 4.451}, "sites": [["Co", "1a", 0, 0, 0], ["Co", "2d", "1/3", "2/3", 0.4965], ["Sb", "3e", 0.3499, 0, 0], ["Sb", "3f", 0.684, 0, 0.5], ["O", "6g", 0.1068, 0.2298, 0.2378], ["O", "6g", 0.1037, 0.5638, 0.2541], ["O", "6g", 0.2152, 0.4368, 0.7394]], "relaxed_in": "r²SCAN+U (U = 2.3 eV on Co)", "starting_structure": "a calculated one from the Alexandria database"}, "values": {"mean_charges_e": {"Co": 1.44, "Sb": 3.1, "O": -1.27}, "mean_basin_volumes_Å3": {"Co": 8.5, "Sb": 9.0, "O": 12.0}}, "ground_state": {"method": "r²SCAN+U", "program": "our DFT code", "energy_above_hull_meV_per_atom": 77, "magnetic_order": "ferrimagnetic", "kind_of_order_is_decided_in_this_method": false}, "notes_on_the_results": {"notes": ["The remaining notes are on the crystal's structure and ground state.", "The crystal lies 77 meV per atom above another structure of this formula, a measured one (COD 1530639) in space group P4_2/mnm.", "The magnetic order is undecided, since the lowest states are too close to rank with confidence.", "The gap depends on the order: in r²SCAN+U and on the same k-points, another state, with opposed spins and no net moment, has a gap that is 0.06 eV narrower."]}, "run_times": {"this_property": ["Our DFT code, r²SCAN+U single point with Bader charges (27 atoms, 180 k-points, spin-polarised): 2.1 min on 16 vCPUs (Intel Xeon)."]}}